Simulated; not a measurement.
{"formula": "Cu2ZnGeS4", "space_group": "I-4", "property": "surface energy and band edges", "of": {"face": "(0 0 1)", "terminations": ["Cu (out of CuZn), with 2 S at 1.34 Å beneath it as cut", "Zn (out of CuZn), with 2 S at 1.34 Å beneath it as cut"]}, "method": {"name": "r²SCAN on a slab", "program": "dft"}, "notes": ["The cut shares one plane's atoms unevenly between the two sides, and a face that ends in a whole plane can have very different values.", "The cut breaks 7.1 Cu–S (2.28 Å) and 7.1 Zn–S (2.33 Å) bonds per nm², for the two new faces together.", "The slab's two sides differ, so its energy and stress are their means, and any pair of numbers is in the order of the terminations.", "The slab is bare and stoichiometric. A learned potential (PET-OMat) chose its cut.", "The remaining notes are on the crystal's structure and ground state.", "r²SCAN puts Cu's and Ag's filled d levels too high, so such a compound's gap is typically 0.6 to 1.1 eV too narrow, and can close."], "caution": "Some of these results are doubtful; see the notes after them.", "structure": {"cell": {"a": 5.308, "c": 10.526}, "sites": [["Cu", "2a", 0, 0, 0], ["Cu", "2c", 0, 0.5, 0.25], ["Zn", "2b", 0, 0, 0.5], ["Ge", "2d", 0, 0.5, 0.75], ["S", "8g", 0.2423, 0.2501, 0.8729]], "relaxed_in": "r²SCAN", "starting_structure": "a calculated one from the Materials Cloud three-dimensional crystals database, as copied in the data set Massive Atomic Diversity", "slab": {"atoms": 32, "thickness_A": 21.1, "surface_cell": {"a": 5.31, "b": 5.31, "gamma": 90.0}}}, "values": {"mean_surface_energy_J_per_m2": null, "ionisation_energy_eV": null, "electron_affinity_eV": null}, "ground_state": {"method": "r²SCAN", "program": "dft", "energy_above_hull_meV_per_atom": 0, "magnetic_order": "none"}, "notes_on_the_results": {"notes": ["As cut, the slab has an electric field inside, from a polar cut or from charge that passes between its sides, and it wasn't relaxed. Another termination of this face needn't have one. Such a field tilts a slab's levels, and makes its energy depend on its thickness. So its figures are unreliable, and none is given as a value."], "on_the_method": {"known_error": "None applies, since it gives no value."}}, "run_times": {"this_property": ["The learned potential PET-OMat, first guess at the structure, which DFT may not use (8 atoms): 9 s on 4 vCPUs (AMD EPYC).", "The learned potential PET-OMat, screening and relaxations of candidate slabs, 4 runs (at most 128 atoms): from 36 s (1 face) to 5.2 min (14 faces) on 16 vCPUs, summing to 7.4 min.", "r²SCAN single point, 20 runs: from 13 s (16 atoms, 72 k-points) to 4.4 min (80 atoms, 54 k-points, cell with vacuum) on 16 vCPUs, summing to 23 min.", "r²SCAN single point, 5 runs: from 10 s (8 atoms, 112 k-points) to 28 s (32 atoms, 4 k-points, cell with vacuum) on 4 vCPUs (AMD EPYC), summing to 73 s.", "r²SCAN relaxation in a fixed cell, 5 runs (cell with vacuum): from 20 s (24 atoms, 9 k-points, 5 steps) to 75 s (40 atoms, 36 k-points, 4 steps) on 16 vCPUs (AMD EPYC), summing to 3.4 min.", "HSE06 single point with band energies (8 atoms, 5×5×5 k-mesh, bands at 1 k-point): 24 s on 16 vCPUs (AMD EPYC).", "r²SCAN single point with band energies, 2 runs (8 atoms, bands at 1 k-point): 6 s (4×4×4 k-mesh) and 7 s (5×5×5 k-mesh) on 4 vCPUs (AMD EPYC).", "r²SCAN single point with band energies (48 atoms, 12 k-points, bands at 20 k-points, cell with vacuum): 65 s on 16 vCPUs (AMD EPYC).", "HSE06 single point, 2 runs (cell with vacuum): 8.8 min (32 atoms, 4 k-points) and 19 min (24 atoms, 16 k-points) on 16 vCPUs.", "Together these used 17 vCPU-hours.", "These runs were for 6 cuts of its faces together."]}}